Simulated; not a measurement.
{"formula": "ScCoPdGa", "space_group": "F-43m", "property": "altermagnetism and spin splitting", "method": {"name": "r²SCAN", "program": "dft", "known_error": "Its classing of a given order agreed with a second analysis for all 137 antiferromagnets in our tests, so it is as sure as the calculated order and structure."}, "notes": ["The remaining notes are on the crystal's structure and ground state.", "r²SCAN puts the magnetic metals Cr, Fe and Co too low in energy beside many of their compounds, so one that has been made can seem unstable, most of all where that element is among its competing phases.", "r²SCAN can give a metal moments that are too large, or that the real one lacks, and can choose the wrong order."], "values": {"is_altermagnet": false, "largest_spin_moment_within_a_sphere_μB": 1.56}, "structure": {"cell": {"a": 6.195}, "sites": [["Sc", "4a", 0, 0, 0], ["Co", "4c", 0.25, 0.25, 0.25], ["Pd", "4d", 0.75, 0.75, 0.75], ["Ga", "4b", 0.5, 0.5, 0.5]], "relaxed_in": "r²SCAN", "starting_structure": "a calculated one from the Open Quantum Materials Database"}, "ground_state": {"method": "r²SCAN", "program": "dft", "energy_above_hull_meV_per_atom": 44, "magnetic_order": "antiferromagnetic"}, "notes_on_the_results": {"notes": ["In the calculated order, spins are opposed in 2/3 of the Co–Co pairs at 4.38 Å and in none at 6.19 Å. The real crystal's pattern can be another.", "It isn't an altermagnet, since a translation takes one spin's atoms to the other's, which makes the two spins' bands the same at every k-point. None of the orders that were searched is one."]}}